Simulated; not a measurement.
{"series": "Interstitials at interface 1, in a stack of monoclinic HfO₂(010) between TiN(001) electrodes with 3.7 more O per nm², by the element", "what_changes": "the element", "about": "These values are gathered from the members' own records, and the series may have further members that aren't given here. A pair of members is compared in the methods that have both. The methods disagree on it if two put it in opposite orders, each by more than any stated margin, and it's otherwise too close to tell if one is within that margin. Signs are counted likewise. A percentage is null where the mean size is within the margin. Agreement between methods doesn't show that they're right.", "quantities": [{"quantity": "the formation energy at the electrode's Fermi level, with atoms from their elements, in eV", "methods_and_checks": ["Plane-wave PAW DFT, with waves that fade out about a cutoff of 510 eV and end at 561, a shifted 2×2×1 k-mesh and 0.2 eV of Gaussian smearing, extrapolated to none. The meta-GGA r²SCAN relaxed all the atoms, and so did the screened hybrid HSE06 for a defect that was put over 3.5 Å into the oxide. The other values, with the meta-GGA LAK's and the GGA PBEsol's, are single points on r²SCAN's structures. Each functional's last run had a search for lower electronic states, and a free spin unless a note says otherwise. A hybrid gives the oxide the widest gap of these, and is the least suited to the metal. Against 10 measured barriers for electrons, in stacks with stoichiometric interfaces, HSE06 was 1.34 eV off on average (42% of their size), mostly too low. That failed our check, as it did no better between like cases than predicting no change. Against 8 measured barriers for electrons, in stacks with oxidised interfaces, HSE06 was 0.80 eV off on average (25% of their size), mostly too low. That failed our check, as it did no better between like cases than predicting no change. A defect's shift of the barrier had the measured sign in 9 of 9 cases in HSE06, as a median over sites, though 7 of those medians were under 0.1 eV. No formation energy or size of a shift was checked. The cell is neutral, so any charge on the defect comes from the electrodes, whose Fermi level sets it. Every value is for this cell's 9.4 × 10¹³ defects per cm², with no correction to a lone defect. Inside the oxide that density favours smaller charges, lowers a positive defect's levels and raises a negative one's. No value has vibrations or temperature. "], "members": [{"member": "C, in the electrode's outer plane at interface 1", "note": "The barrier's shift is this form's, and not the defect's in general. In r²SCAN another form, in which no atom has left its site, is 1.13 eV higher, and at this cell's density shifts it by +0.30 eV instead of +0.04.", "HSE06": 1.8, "LAK": 2.16, "r²SCAN": 1.99, "PBEsol": 1.91}, {"member": "F, 2.6 Å from the electrode's outer plane at interface 1", "note": "In r²SCAN the bonding also changed over 5 Å from the defect (Hf132–O290), which is particular to this model, and the bands' shifts include that dipole. The barrier's shift is this form's, and not the defect's in general. In r²SCAN another form is 0.05 eV higher, and at this cell's density shifts it by +0.23 eV instead of −0.01.", "HSE06": -3.24, "LAK": -3.22, "r²SCAN": -3.3, "PBEsol": -3.01}, {"member": "H, 2.2 Å from the electrode's outer plane at interface 1", "note": "The defect's forces on r²SCAN's structure reach 0.7 eV/Å in PBEsol, so a relaxation of its own would lower that energy.", "HSE06": 0.19, "LAK": 0.16, "r²SCAN": 0.07, "PBEsol": -0.28}, {"member": "N, 1.7 Å from the electrode's outer plane at interface 1", "HSE06": 1.41, "LAK": 1.45, "r²SCAN": 1.34, "PBEsol": 1.53}, {"member": "O, 1.7 Å from the electrode's outer plane at interface 1", "note": "The barrier's shift is this form's, and not the defect's in general. In r²SCAN another form, in which no atom has left its site, is 1.04 eV higher, and at this cell's density shifts it by +0.23 eV instead of +0.02.", "HSE06": -2.15, "LAK": -2.27, "r²SCAN": -2.32, "PBEsol": -2.05}], "agreement": {"margin": 0.05, "all methods": {"on_each_member's_sign": {"agree": 4, "disagree": 1}, "on_each_pair's_order": {"agree": 10, "disagree": 0}}, "LAK against HSE06": {"on_each_member's_sign": {"agree": 5, "disagree": 0}, "on_each_pair's_order": {"agree": 10, "disagree": 0}, "mean_difference": 0.054, "mean_absolute_difference_as_percent_of_the_mean_size": 6.5, "mean_absolute_difference_in_changes_between_members_as_percent_of_their_mean_size": 7.6}, "r²SCAN against HSE06": {"on_each_member's_sign": {"agree": 5, "disagree": 0}, "on_each_pair's_order": {"agree": 10, "disagree": 0}, "mean_difference": -0.046, "mean_absolute_difference_as_percent_of_the_mean_size": 6.9, "mean_absolute_difference_in_changes_between_members_as_percent_of_their_mean_size": 5.7}, "PBEsol against HSE06": {"on_each_member's_sign": {"agree": 4, "disagree": 1}, "on_each_pair's_order": {"agree": 10, "disagree": 0}, "mean_difference": 0.018, "mean_absolute_difference_as_percent_of_the_mean_size": 11.7, "mean_absolute_difference_in_changes_between_members_as_percent_of_their_mean_size": 10.4}}}, {"quantity": "the shift of the electron barrier at the nearer interface, in eV", "methods_and_checks": ["Plane-wave PAW DFT, with waves that fade out about a cutoff of 510 eV and end at 561, a shifted 2×2×1 k-mesh and 0.2 eV of Gaussian smearing, extrapolated to none. The meta-GGA r²SCAN relaxed all the atoms, and so did the screened hybrid HSE06 for a defect that was put over 3.5 Å into the oxide. The other values, with the meta-GGA LAK's and the GGA PBEsol's, are single points on r²SCAN's structures. Each functional's last run had a search for lower electronic states, and a free spin unless a note says otherwise. A hybrid gives the oxide the widest gap of these, and is the least suited to the metal. Against 10 measured barriers for electrons, in stacks with stoichiometric interfaces, HSE06 was 1.34 eV off on average (42% of their size), mostly too low. That failed our check, as it did no better between like cases than predicting no change. Against 8 measured barriers for electrons, in stacks with oxidised interfaces, HSE06 was 0.80 eV off on average (25% of their size), mostly too low. That failed our check, as it did no better between like cases than predicting no change. A defect's shift of the barrier had the measured sign in 9 of 9 cases in HSE06, as a median over sites, though 7 of those medians were under 0.1 eV. No formation energy or size of a shift was checked. The cell is neutral, so any charge on the defect comes from the electrodes, whose Fermi level sets it. Every value is for this cell's 9.4 × 10¹³ defects per cm², with no correction to a lone defect. Inside the oxide that density favours smaller charges, lowers a positive defect's levels and raises a negative one's. No value has vibrations or temperature. "], "members": [{"member": "C, in the electrode's outer plane at interface 1", "note": "The barrier's shift is this form's, and not the defect's in general. In r²SCAN another form, in which no atom has left its site, is 1.13 eV higher, and at this cell's density shifts it by +0.30 eV instead of +0.04.", "HSE06": 0.09, "LAK": 0.04, "r²SCAN": 0.04, "PBEsol": 0.03}, {"member": "F, 2.6 Å from the electrode's outer plane at interface 1", "note": "In r²SCAN the bonding also changed over 5 Å from the defect (Hf132–O290), which is particular to this model, and the bands' shifts include that dipole. The barrier's shift is this form's, and not the defect's in general. In r²SCAN another form is 0.05 eV higher, and at this cell's density shifts it by +0.23 eV instead of −0.01.", "HSE06": 0.01, "LAK": -0.01, "r²SCAN": -0.01, "PBEsol": -0.01}, {"member": "H, 2.2 Å from the electrode's outer plane at interface 1", "note": "The defect's forces on r²SCAN's structure reach 0.7 eV/Å in PBEsol, so a relaxation of its own would lower that energy.", "HSE06": 0.04, "LAK": 0.02, "r²SCAN": 0.02, "PBEsol": 0.02}, {"member": "N, 1.7 Å from the electrode's outer plane at interface 1", "HSE06": 0.09, "LAK": 0.04, "r²SCAN": 0.04, "PBEsol": 0.03}, {"member": "O, 1.7 Å from the electrode's outer plane at interface 1", "note": "The barrier's shift is this form's, and not the defect's in general. In r²SCAN another form, in which no atom has left its site, is 1.04 eV higher, and at this cell's density shifts it by +0.23 eV instead of +0.02.", "HSE06": 0.06, "LAK": 0.02, "r²SCAN": 0.02, "PBEsol": 0.0}], "agreement": {"margin": 0.02, "all methods": {"on_each_member's_sign": {"agree": 2, "disagree": 0, "too_close_to_tell": 3}, "on_each_pair's_order": {"agree": 3, "disagree": 0, "too_close_to_tell": 7}}, "LAK against HSE06": {"on_each_member's_sign": {"agree": 2, "disagree": 0, "too_close_to_tell": 3}, "on_each_pair's_order": {"agree": 4, "disagree": 0, "too_close_to_tell": 6}, "mean_difference": -0.036, "mean_absolute_difference_as_percent_of_the_mean_size": 62.1, "mean_absolute_difference_in_changes_between_members_as_percent_of_their_mean_size": 42.9}, "r²SCAN against HSE06": {"on_each_member's_sign": {"agree": 2, "disagree": 0, "too_close_to_tell": 3}, "on_each_pair's_order": {"agree": 4, "disagree": 0, "too_close_to_tell": 6}, "mean_difference": -0.036, "mean_absolute_difference_as_percent_of_the_mean_size": 62.1, "mean_absolute_difference_in_changes_between_members_as_percent_of_their_mean_size": 42.9}, "PBEsol against HSE06": {"on_each_member's_sign": {"agree": 2, "disagree": 0, "too_close_to_tell": 3}, "on_each_pair's_order": {"agree": 5, "disagree": 0, "too_close_to_tell": 5}, "mean_difference": -0.044, "mean_absolute_difference_as_percent_of_the_mean_size": 75.9, "mean_absolute_difference_in_changes_between_members_as_percent_of_their_mean_size": 57.1}}}]}